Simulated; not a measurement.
{"formula": "Sc4Rh2CuAg", "space_group": "R-3m", "property": "relaxed structure and formation energy", "method": {"name": "r²SCAN", "program": "dft", "known_error": "On alloys and other crystals with few anions or none in our tests, it missed measured formation enthalpies by 0.05 eV per atom and volumes by 1.5% on average. Its competing phases and elements may have used any of our builds. Put on one zero, their energies agreed within 0.13 meV per atom in nine of ten, but about one magnetic run in fifty ended in another state."}, "notes": ["A learned potential took the relaxation's first steps, and DFT finished it. No distortion of lower symmetry was looked for, except any that an order of spins or orbitals brings, so the crystal may be unstable against one.", "The hull is built from a list of measured and predicted phases of these elements, in the same method. Most of those were relaxed by a learned potential and then loosely by DFT, which in a few left the potential's cell as it was.", "In our tests the cohesive energies of 22 transition metals missed by 0.4 eV per atom on average, and a compound carries its elements' errors in proportion.", "The states at the Fermi level are averaged over about 0.1 eV.", "A label such as Sc1 counts that element's sites, in the structure's order.", "The formation energy is relative to hcp Sc (ferromagnetic in r²SCAN, unlike the real metal; the moments lower that metal by about 40 meV per Sc atom), fcc Rh, fcc Cu and fcc Ag.", "Our list of phases has no other structure of this formula, so none was compared."], "structure": {"cell": {"a": 4.617, "c": 22.693}, "sites": [["Sc", "6c", 0, 0, 0.1218], ["Sc", "6c", 0, 0, 0.3723], ["Rh", "6c", 0, 0, 0.2502], ["Cu", "3a", 0, 0, 0], ["Ag", "3b", 0, 0, 0.5]], "relaxed_in": "r²SCAN", "before_relaxation": {"source": "a calculated one from the Alexandria database", "space_group": "R-3m", "cell": {"a": 4.659, "c": 22.785}, "sites": [["Sc", "6c", 0, 0, 0.1219], ["Sc", "6c", 0, 0, 0.3722], ["Rh", "6c", 0, 0, 0.25], ["Cu", "3a", 0, 0, 0], ["Ag", "3b", 0, 0, 0.5]]}}, "values": {"formation_energy_eV_per_atom": -0.638, "energy_above_hull_meV_per_atom": 32, "cohesive_energy_eV_per_atom": 4.86, "band_gap_eV": 0.0, "states_at_fermi_level_per_eV_per_atom": 0.61, "unenhanced_sommerfeld_coefficient_mJ_per_K2_per_mol_of_atoms": 1.44, "density_g_per_cm3": 6.62, "volume_Å3_per_atom": 17.45, "magnetic_order": "none", "dimensions_of_bonding": 3, "is_polar": false, "nearest_neighbours_Å": {"Sc–Cu": 2.76, "Sc–Rh": 2.77, "Sc–Ag": 2.85}, "neighbours": {"Sc1": "1 Cu at 2.76 Å, 4 Rh (3 at 2.81 and 1 at 2.91 Å), 3 Ag at 2.85 Å and 6 Sc (3 at 3.26 and 3 at 3.35 Å)", "Sc2": "4 Rh (1 at 2.77 and 3 at 2.85 Å), 3 Cu at 2.81 Å, 1 Ag at 2.90 Å and 6 Sc (3 at 3.20 and 3 at 3.26 Å)", "Rh": "8 Sc at 2.77 to 2.91 Å, 3 Cu at 3.27 Å and 3 Ag at 3.27 Å", "Cu": "8 Sc (2 at 2.76 and 6 at 2.81 Å) and 6 Rh at 3.27 Å", "Ag": "8 Sc (6 at 2.85 and 2 at 2.90 Å) and 6 Rh at 3.27 Å"}, "lowest_mixture_of_other_formulas": [{"formula": "Sc5Rh4Ag", "space_group": "P4/mmm", "share_of_atoms": 0.625, "formation_energy_eV_per_atom": -0.912, "structure_is_from": "OQMD"}, {"formula": "ScCu", "space_group": "Pm-3m", "share_of_atoms": 0.25, "formation_energy_eV_per_atom": -0.27, "structure_is_from": "the Materials Project"}, {"formula": "ScAg", "space_group": "Pm-3m", "share_of_atoms": 0.125, "formation_energy_eV_per_atom": -0.266, "structure_is_from": "the Materials Project"}], "energy_above_that_mixture_meV_per_atom": 32}, "notes_on_the_results": {"notes": ["No lower state came from starting with parallel or opposed spins."]}, "run_times": {"relaxation_and_ground_state": ["The learned potential PET-MAD, first guess at the structure, which DFT may not use (8 atoms): 15 s on 4 vCPUs (AMD EPYC).", "r²SCAN single point, 11 runs: from 9 s (8 atoms, 64 k-points, spin-polarised) to 35 s (16 atoms, 128 k-points, spin-polarised, light settings) on 4 vCPUs (AMD EPYC), summing to 3.1 min.", "r²SCAN relaxation (8 atoms, 256 k-points, 5 steps): 16 s on 4 vCPUs (AMD EPYC).", "r²SCAN single point with band energies (8 atoms, 392 k-points, bands at 154 k-points): 23 s on 4 vCPUs (AMD EPYC).", "Together these used 16 vCPU-minutes."]}}